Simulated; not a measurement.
{"series": "on α-cristobalite SiO₂(101) with 4.9 single silanols per nm²: first InMe₂(dmp) binds at O–H and loses Me as CH₄; and in this step HY replaces the grafted group's Me with Y, releasing CH₄", "what_changes": "the molecule HY", "about": "These values are gathered from the members' own records, and the series may have further members that aren't given here. A pair of members is compared in the methods that have both. The methods disagree on it if two put it in opposite orders, each by more than any stated margin, and it's otherwise too close to tell if one is within that margin. Signs are counted likewise. A percentage is null where the mean size is within the margin. Agreement between methods doesn't show that they're right.", "quantities": [{"quantity": "the barrier from the lowest earlier minimum on the surface to the saddle, in eV", "methods_and_checks": [{"for": ["H₂O"], "about": "Plane-wave PAW DFT on slabs in VASP 6.6.1, with no zero-point terms. A learned potential proposed the structures, r²SCAN+rVV10 converged them, and any other method is a single point on those. This sort of step missed our check against measurements. Against 4 measured apparent activation energies, of silanes with silica's OH and of water with Al–CH₃, with zero-point terms added, r²SCAN+rVV10 was off by 0.27 eV on average (31% of their mean size), and too low in 2. On the same structures the error was 0.26 eV (30%) in HSE06-D3(BJ), 0.28 eV (33%) in rev-vdW-DF2, 0.48 eV (56%) in RPBE. Of 5 differences over 0.3 eV between those cases, r²SCAN+rVV10 had the right sign in 3, and was off by 0.45 eV (55%) on average. One reference was measured in supercritical CO₂, and one is our slope through two measured rates. No barrier of a metal precursor, or on a nitride, was checked. As a rough test of energies, one molecule's ligand exchanges in r²SCAN+rVV10 released this share of a whole cycle's measured heat, which includes the film's condensation: 72% for Al₂O₃. These checks, and any counts of repeated searches, are from calculations in our DFT code, another code. On our DFT code's structures for 81 cases, VASP's barriers and energies differed from that code's by a mean 0.016 eV in r²SCAN+rVV10 (1.4% of their mean size), by 0.009 eV or less in HSE06-D3(BJ) and RPBE (under 1%), and by 0.031 eV in rev-vdW-DF2 (3%). In the 38 quickest of 64 cases that were repeated whole, r²SCAN+rVV10's values differed by a median 0.013 eV (1%). But three of those searches ended with another path or site, and had values up to fourfold, or 1.5 eV, apart. RPBE has no dispersion term, so can put a state that dispersion binds, as it does a large adsorbed molecule, far too high. The methods' agreement is therefore also counted without it."}, {"for": ["NH₃"], "about": "Plane-wave PAW DFT on slabs in VASP 6.6.1, with no zero-point terms. A learned potential proposed the structures, r²SCAN+rVV10 converged them, and any other method is a single point on those. This sort of step missed our check against measurements. Against 4 measured apparent activation energies, of silanes with silica's OH and of water with Al–CH₃, with zero-point terms added, r²SCAN+rVV10 was off by 0.27 eV on average (31% of their mean size), and too low in 2. On the same structures the error was 0.26 eV (30%) in HSE06-D3(BJ), 0.28 eV (33%) in rev-vdW-DF2, 0.48 eV (56%) in RPBE. Of 5 differences over 0.3 eV between those cases, r²SCAN+rVV10 had the right sign in 3, and was off by 0.45 eV (55%) on average. One reference was measured in supercritical CO₂, and one is our slope through two measured rates. No barrier of a metal precursor, or on a nitride, was checked. As a rough test of energies, one molecule's ligand exchanges in r²SCAN+rVV10 released this share of a whole cycle's measured heat, which includes the film's condensation: 72% for Al₂O₃. These checks, and any counts of repeated searches, are from calculations in our DFT code, another code. On our DFT code's structures for 81 cases, VASP's barriers and energies differed from that code's by a mean 0.016 eV in r²SCAN+rVV10 (1.4% of their mean size), by 0.009 eV or less in HSE06-D3(BJ) and RPBE (under 1%), and by 0.031 eV in rev-vdW-DF2 (3%). In the 38 quickest of 64 cases that were repeated whole, r²SCAN+rVV10's values differed by a median 0.013 eV (1%). But three of those searches ended with another path or site, and had values up to fourfold, or 1.5 eV, apart. RPBE has no dispersion term, so can put a state that dispersion binds, as it does a large adsorbed molecule, far too high. The methods' agreement is therefore also counted without it. A value “on a cluster” is a hybrid's on the slab, corrected to the named method on a cluster that is cut from it, and so isn't independent of that hybrid's."}], "members": [{"member": "H₂O", "r²SCAN+rVV10": 1.25, "HSE06-D3(BJ)": 1.39, "rev-vdW-DF2": 1.23, "RPBE": 1.27}, {"member": "NH₃", "note": "Its own record lists a doubt.", "r²SCAN+rVV10": 1.27, "HSE06-D3(BJ)": 1.38, "rev-vdW-DF2": 1.3, "RPBE": 1.32, "ωB97M-V on a cluster": 1.41}], "agreement": {"margin": 0.03, "all methods but RPBE and ωB97M-V on a cluster": {"on_each_member's_sign": {"agree": 2, "disagree": 0}, "on_each_pair's_order": {"agree": 0, "disagree": 0, "too_close_to_tell": 1}}, "all methods": {"on_each_member's_sign": {"agree": 2, "disagree": 0}, "on_each_pair's_order": {"agree": 0, "disagree": 0, "too_close_to_tell": 1}}, "HSE06-D3(BJ) against r²SCAN+rVV10": {"on_each_member's_sign": {"agree": 2, "disagree": 0}, "on_each_pair's_order": {"agree": 0, "disagree": 0, "too_close_to_tell": 1}, "mean_difference": 0.125, "mean_absolute_difference_as_percent_of_the_mean_size": 9.9, "mean_absolute_difference_in_changes_between_members_as_percent_of_their_mean_size": null}, "rev-vdW-DF2 against r²SCAN+rVV10": {"on_each_member's_sign": {"agree": 2, "disagree": 0}, "on_each_pair's_order": {"agree": 0, "disagree": 0, "too_close_to_tell": 1}, "mean_difference": 0.005, "mean_absolute_difference_as_percent_of_the_mean_size": 2.0, "mean_absolute_difference_in_changes_between_members_as_percent_of_their_mean_size": null}, "RPBE against r²SCAN+rVV10": {"on_each_member's_sign": {"agree": 2, "disagree": 0}, "on_each_pair's_order": {"agree": 0, "disagree": 0, "too_close_to_tell": 1}, "mean_difference": 0.035, "mean_absolute_difference_as_percent_of_the_mean_size": 2.8, "mean_absolute_difference_in_changes_between_members_as_percent_of_their_mean_size": null}}}, {"quantity": "the largest rise on the whole way from the reactants to the products, any desorption included, in eV", "methods_and_checks": [{"for": ["H₂O"], "about": "Plane-wave PAW DFT on slabs in VASP 6.6.1, with no zero-point terms. A learned potential proposed the structures, r²SCAN+rVV10 converged them, and any other method is a single point on those. This sort of step missed our check against measurements. Against 4 measured apparent activation energies, of silanes with silica's OH and of water with Al–CH₃, with zero-point terms added, r²SCAN+rVV10 was off by 0.27 eV on average (31% of their mean size), and too low in 2. On the same structures the error was 0.26 eV (30%) in HSE06-D3(BJ), 0.28 eV (33%) in rev-vdW-DF2, 0.48 eV (56%) in RPBE. Of 5 differences over 0.3 eV between those cases, r²SCAN+rVV10 had the right sign in 3, and was off by 0.45 eV (55%) on average. One reference was measured in supercritical CO₂, and one is our slope through two measured rates. No barrier of a metal precursor, or on a nitride, was checked. As a rough test of energies, one molecule's ligand exchanges in r²SCAN+rVV10 released this share of a whole cycle's measured heat, which includes the film's condensation: 72% for Al₂O₃. These checks, and any counts of repeated searches, are from calculations in our DFT code, another code. On our DFT code's structures for 81 cases, VASP's barriers and energies differed from that code's by a mean 0.016 eV in r²SCAN+rVV10 (1.4% of their mean size), by 0.009 eV or less in HSE06-D3(BJ) and RPBE (under 1%), and by 0.031 eV in rev-vdW-DF2 (3%). In the 38 quickest of 64 cases that were repeated whole, r²SCAN+rVV10's values differed by a median 0.013 eV (1%). But three of those searches ended with another path or site, and had values up to fourfold, or 1.5 eV, apart. RPBE has no dispersion term, so can put a state that dispersion binds, as it does a large adsorbed molecule, far too high. The methods' agreement is therefore also counted without it."}, {"for": ["NH₃"], "about": "Plane-wave PAW DFT on slabs in VASP 6.6.1, with no zero-point terms. A learned potential proposed the structures, r²SCAN+rVV10 converged them, and any other method is a single point on those. This sort of step missed our check against measurements. Against 4 measured apparent activation energies, of silanes with silica's OH and of water with Al–CH₃, with zero-point terms added, r²SCAN+rVV10 was off by 0.27 eV on average (31% of their mean size), and too low in 2. On the same structures the error was 0.26 eV (30%) in HSE06-D3(BJ), 0.28 eV (33%) in rev-vdW-DF2, 0.48 eV (56%) in RPBE. Of 5 differences over 0.3 eV between those cases, r²SCAN+rVV10 had the right sign in 3, and was off by 0.45 eV (55%) on average. One reference was measured in supercritical CO₂, and one is our slope through two measured rates. No barrier of a metal precursor, or on a nitride, was checked. As a rough test of energies, one molecule's ligand exchanges in r²SCAN+rVV10 released this share of a whole cycle's measured heat, which includes the film's condensation: 72% for Al₂O₃. These checks, and any counts of repeated searches, are from calculations in our DFT code, another code. On our DFT code's structures for 81 cases, VASP's barriers and energies differed from that code's by a mean 0.016 eV in r²SCAN+rVV10 (1.4% of their mean size), by 0.009 eV or less in HSE06-D3(BJ) and RPBE (under 1%), and by 0.031 eV in rev-vdW-DF2 (3%). In the 38 quickest of 64 cases that were repeated whole, r²SCAN+rVV10's values differed by a median 0.013 eV (1%). But three of those searches ended with another path or site, and had values up to fourfold, or 1.5 eV, apart. RPBE has no dispersion term, so can put a state that dispersion binds, as it does a large adsorbed molecule, far too high. The methods' agreement is therefore also counted without it. A value “on a cluster” is a hybrid's on the slab, corrected to the named method on a cluster that is cut from it, and so isn't independent of that hybrid's."}], "members": [{"member": "H₂O", "r²SCAN+rVV10": 1.25, "HSE06-D3(BJ)": 1.39, "rev-vdW-DF2": 1.23, "RPBE": 1.27}, {"member": "NH₃", "note": "Its own record lists a doubt.", "r²SCAN+rVV10": 1.27, "HSE06-D3(BJ)": 1.38, "rev-vdW-DF2": 1.3, "RPBE": 1.32, "ωB97M-V on a cluster": 1.41}], "agreement": {"margin": 0.03, "all methods but RPBE and ωB97M-V on a cluster": {"on_each_member's_sign": {"agree": 2, "disagree": 0}, "on_each_pair's_order": {"agree": 0, "disagree": 0, "too_close_to_tell": 1}}, "all methods": {"on_each_member's_sign": {"agree": 2, "disagree": 0}, "on_each_pair's_order": {"agree": 0, "disagree": 0, "too_close_to_tell": 1}}, "HSE06-D3(BJ) against r²SCAN+rVV10": {"on_each_member's_sign": {"agree": 2, "disagree": 0}, "on_each_pair's_order": {"agree": 0, "disagree": 0, "too_close_to_tell": 1}, "mean_difference": 0.125, "mean_absolute_difference_as_percent_of_the_mean_size": 9.9, "mean_absolute_difference_in_changes_between_members_as_percent_of_their_mean_size": null}, "rev-vdW-DF2 against r²SCAN+rVV10": {"on_each_member's_sign": {"agree": 2, "disagree": 0}, "on_each_pair's_order": {"agree": 0, "disagree": 0, "too_close_to_tell": 1}, "mean_difference": 0.005, "mean_absolute_difference_as_percent_of_the_mean_size": 2.0, "mean_absolute_difference_in_changes_between_members_as_percent_of_their_mean_size": null}, "RPBE against r²SCAN+rVV10": {"on_each_member's_sign": {"agree": 2, "disagree": 0}, "on_each_pair's_order": {"agree": 0, "disagree": 0, "too_close_to_tell": 1}, "mean_difference": 0.035, "mean_absolute_difference_as_percent_of_the_mean_size": 2.8, "mean_absolute_difference_in_changes_between_members_as_percent_of_their_mean_size": null}}}, {"quantity": "the saddle's energy from the gas, in eV", "methods_and_checks": [{"for": ["H₂O"], "about": "Plane-wave PAW DFT on slabs in VASP 6.6.1, with no zero-point terms. A learned potential proposed the structures, r²SCAN+rVV10 converged them, and any other method is a single point on those. This sort of step missed our check against measurements. Against 4 measured apparent activation energies, of silanes with silica's OH and of water with Al–CH₃, with zero-point terms added, r²SCAN+rVV10 was off by 0.27 eV on average (31% of their mean size), and too low in 2. On the same structures the error was 0.26 eV (30%) in HSE06-D3(BJ), 0.28 eV (33%) in rev-vdW-DF2, 0.48 eV (56%) in RPBE. Of 5 differences over 0.3 eV between those cases, r²SCAN+rVV10 had the right sign in 3, and was off by 0.45 eV (55%) on average. One reference was measured in supercritical CO₂, and one is our slope through two measured rates. No barrier of a metal precursor, or on a nitride, was checked. As a rough test of energies, one molecule's ligand exchanges in r²SCAN+rVV10 released this share of a whole cycle's measured heat, which includes the film's condensation: 72% for Al₂O₃. These checks, and any counts of repeated searches, are from calculations in our DFT code, another code. On our DFT code's structures for 81 cases, VASP's barriers and energies differed from that code's by a mean 0.016 eV in r²SCAN+rVV10 (1.4% of their mean size), by 0.009 eV or less in HSE06-D3(BJ) and RPBE (under 1%), and by 0.031 eV in rev-vdW-DF2 (3%). In the 38 quickest of 64 cases that were repeated whole, r²SCAN+rVV10's values differed by a median 0.013 eV (1%). But three of those searches ended with another path or site, and had values up to fourfold, or 1.5 eV, apart. RPBE has no dispersion term, so can put a state that dispersion binds, as it does a large adsorbed molecule, far too high. The methods' agreement is therefore also counted without it."}, {"for": ["NH₃"], "about": "Plane-wave PAW DFT on slabs in VASP 6.6.1, with no zero-point terms. A learned potential proposed the structures, r²SCAN+rVV10 converged them, and any other method is a single point on those. This sort of step missed our check against measurements. Against 4 measured apparent activation energies, of silanes with silica's OH and of water with Al–CH₃, with zero-point terms added, r²SCAN+rVV10 was off by 0.27 eV on average (31% of their mean size), and too low in 2. On the same structures the error was 0.26 eV (30%) in HSE06-D3(BJ), 0.28 eV (33%) in rev-vdW-DF2, 0.48 eV (56%) in RPBE. Of 5 differences over 0.3 eV between those cases, r²SCAN+rVV10 had the right sign in 3, and was off by 0.45 eV (55%) on average. One reference was measured in supercritical CO₂, and one is our slope through two measured rates. No barrier of a metal precursor, or on a nitride, was checked. As a rough test of energies, one molecule's ligand exchanges in r²SCAN+rVV10 released this share of a whole cycle's measured heat, which includes the film's condensation: 72% for Al₂O₃. These checks, and any counts of repeated searches, are from calculations in our DFT code, another code. On our DFT code's structures for 81 cases, VASP's barriers and energies differed from that code's by a mean 0.016 eV in r²SCAN+rVV10 (1.4% of their mean size), by 0.009 eV or less in HSE06-D3(BJ) and RPBE (under 1%), and by 0.031 eV in rev-vdW-DF2 (3%). In the 38 quickest of 64 cases that were repeated whole, r²SCAN+rVV10's values differed by a median 0.013 eV (1%). But three of those searches ended with another path or site, and had values up to fourfold, or 1.5 eV, apart. RPBE has no dispersion term, so can put a state that dispersion binds, as it does a large adsorbed molecule, far too high. The methods' agreement is therefore also counted without it. A value “on a cluster” is a hybrid's on the slab, corrected to the named method on a cluster that is cut from it, and so isn't independent of that hybrid's."}], "members": [{"member": "H₂O", "r²SCAN+rVV10": 0.5, "HSE06-D3(BJ)": 0.67, "rev-vdW-DF2": 0.57, "RPBE": 0.93}, {"member": "NH₃", "note": "Its own record lists a doubt.", "r²SCAN+rVV10": 0.55, "HSE06-D3(BJ)": 0.67, "rev-vdW-DF2": 0.65, "RPBE": 1.0, "ωB97M-V on a cluster": 0.76}], "agreement": {"margin": 0.03, "all methods but RPBE and ωB97M-V on a cluster": {"on_each_member's_sign": {"agree": 2, "disagree": 0}, "on_each_pair's_order": {"agree": 0, "disagree": 0, "too_close_to_tell": 1}}, "all methods": {"on_each_member's_sign": {"agree": 2, "disagree": 0}, "on_each_pair's_order": {"agree": 0, "disagree": 0, "too_close_to_tell": 1}}, "HSE06-D3(BJ) against r²SCAN+rVV10": {"on_each_member's_sign": {"agree": 2, "disagree": 0}, "on_each_pair's_order": {"agree": 0, "disagree": 0, "too_close_to_tell": 1}, "mean_difference": 0.145, "mean_absolute_difference_as_percent_of_the_mean_size": 27.6, "mean_absolute_difference_in_changes_between_members_as_percent_of_their_mean_size": 100.0}, "rev-vdW-DF2 against r²SCAN+rVV10": {"on_each_member's_sign": {"agree": 2, "disagree": 0}, "on_each_pair's_order": {"agree": 1, "disagree": 0}, "mean_difference": 0.085, "mean_absolute_difference_as_percent_of_the_mean_size": 16.2, "mean_absolute_difference_in_changes_between_members_as_percent_of_their_mean_size": 60.0}, "RPBE against r²SCAN+rVV10": {"on_each_member's_sign": {"agree": 2, "disagree": 0}, "on_each_pair's_order": {"agree": 1, "disagree": 0}, "mean_difference": 0.44, "mean_absolute_difference_as_percent_of_the_mean_size": 83.8, "mean_absolute_difference_in_changes_between_members_as_percent_of_their_mean_size": 40.0}}}, {"quantity": "the adsorption energy, in eV", "methods_and_checks": [{"for": ["H₂O"], "about": "Plane-wave PAW DFT on slabs in VASP 6.6.1, with no zero-point terms. A learned potential proposed the structures, r²SCAN+rVV10 converged them, and any other method is a single point on those. This sort of step missed our check against measurements. Against 4 measured apparent activation energies, of silanes with silica's OH and of water with Al–CH₃, with zero-point terms added, r²SCAN+rVV10 was off by 0.27 eV on average (31% of their mean size), and too low in 2. On the same structures the error was 0.26 eV (30%) in HSE06-D3(BJ), 0.28 eV (33%) in rev-vdW-DF2, 0.48 eV (56%) in RPBE. Of 5 differences over 0.3 eV between those cases, r²SCAN+rVV10 had the right sign in 3, and was off by 0.45 eV (55%) on average. One reference was measured in supercritical CO₂, and one is our slope through two measured rates. No barrier of a metal precursor, or on a nitride, was checked. As a rough test of energies, one molecule's ligand exchanges in r²SCAN+rVV10 released this share of a whole cycle's measured heat, which includes the film's condensation: 72% for Al₂O₃. These checks, and any counts of repeated searches, are from calculations in our DFT code, another code. On our DFT code's structures for 81 cases, VASP's barriers and energies differed from that code's by a mean 0.016 eV in r²SCAN+rVV10 (1.4% of their mean size), by 0.009 eV or less in HSE06-D3(BJ) and RPBE (under 1%), and by 0.031 eV in rev-vdW-DF2 (3%). In the 38 quickest of 64 cases that were repeated whole, r²SCAN+rVV10's values differed by a median 0.013 eV (1%). But three of those searches ended with another path or site, and had values up to fourfold, or 1.5 eV, apart. RPBE has no dispersion term, so can put a state that dispersion binds, as it does a large adsorbed molecule, far too high. The methods' agreement is therefore also counted without it."}, {"for": ["NH₃"], "about": "Plane-wave PAW DFT on slabs in VASP 6.6.1, with no zero-point terms. A learned potential proposed the structures, r²SCAN+rVV10 converged them, and any other method is a single point on those. This sort of step missed our check against measurements. Against 4 measured apparent activation energies, of silanes with silica's OH and of water with Al–CH₃, with zero-point terms added, r²SCAN+rVV10 was off by 0.27 eV on average (31% of their mean size), and too low in 2. On the same structures the error was 0.26 eV (30%) in HSE06-D3(BJ), 0.28 eV (33%) in rev-vdW-DF2, 0.48 eV (56%) in RPBE. Of 5 differences over 0.3 eV between those cases, r²SCAN+rVV10 had the right sign in 3, and was off by 0.45 eV (55%) on average. One reference was measured in supercritical CO₂, and one is our slope through two measured rates. No barrier of a metal precursor, or on a nitride, was checked. As a rough test of energies, one molecule's ligand exchanges in r²SCAN+rVV10 released this share of a whole cycle's measured heat, which includes the film's condensation: 72% for Al₂O₃. These checks, and any counts of repeated searches, are from calculations in our DFT code, another code. On our DFT code's structures for 81 cases, VASP's barriers and energies differed from that code's by a mean 0.016 eV in r²SCAN+rVV10 (1.4% of their mean size), by 0.009 eV or less in HSE06-D3(BJ) and RPBE (under 1%), and by 0.031 eV in rev-vdW-DF2 (3%). In the 38 quickest of 64 cases that were repeated whole, r²SCAN+rVV10's values differed by a median 0.013 eV (1%). But three of those searches ended with another path or site, and had values up to fourfold, or 1.5 eV, apart. RPBE has no dispersion term, so can put a state that dispersion binds, as it does a large adsorbed molecule, far too high. The methods' agreement is therefore also counted without it. A value “on a cluster” is a hybrid's on the slab, corrected to the named method on a cluster that is cut from it, and so isn't independent of that hybrid's."}], "members": [{"member": "H₂O", "r²SCAN+rVV10": -0.75, "HSE06-D3(BJ)": -0.72, "rev-vdW-DF2": -0.66, "RPBE": -0.34}, {"member": "NH₃", "note": "Its own record lists a doubt.", "r²SCAN+rVV10": -0.73, "HSE06-D3(BJ)": -0.71, "rev-vdW-DF2": -0.66, "RPBE": -0.32, "ωB97M-V on a cluster": -0.65}], "agreement": {"margin": 0.03, "all methods but RPBE and ωB97M-V on a cluster": {"on_each_member's_sign": {"agree": 2, "disagree": 0}, "on_each_pair's_order": {"agree": 0, "disagree": 0, "too_close_to_tell": 1}}, "all methods": {"on_each_member's_sign": {"agree": 2, "disagree": 0}, "on_each_pair's_order": {"agree": 0, "disagree": 0, "too_close_to_tell": 1}}, "HSE06-D3(BJ) against r²SCAN+rVV10": {"on_each_member's_sign": {"agree": 2, "disagree": 0}, "on_each_pair's_order": {"agree": 0, "disagree": 0, "too_close_to_tell": 1}, "mean_difference": 0.025, "mean_absolute_difference_as_percent_of_the_mean_size": 3.4, "mean_absolute_difference_in_changes_between_members_as_percent_of_their_mean_size": null}, "rev-vdW-DF2 against r²SCAN+rVV10": {"on_each_member's_sign": {"agree": 2, "disagree": 0}, "on_each_pair's_order": {"agree": 0, "disagree": 0, "too_close_to_tell": 1}, "mean_difference": 0.08, "mean_absolute_difference_as_percent_of_the_mean_size": 10.8, "mean_absolute_difference_in_changes_between_members_as_percent_of_their_mean_size": null}, "RPBE against r²SCAN+rVV10": {"on_each_member's_sign": {"agree": 2, "disagree": 0}, "on_each_pair's_order": {"agree": 0, "disagree": 0, "too_close_to_tell": 1}, "mean_difference": 0.41, "mean_absolute_difference_as_percent_of_the_mean_size": 55.4, "mean_absolute_difference_in_changes_between_members_as_percent_of_their_mean_size": null}}}, {"quantity": "the reaction energy, in eV", "methods_and_checks": [{"for": ["H₂O"], "about": "Plane-wave PAW DFT on slabs in VASP 6.6.1, with no zero-point terms. A learned potential proposed the structures, r²SCAN+rVV10 converged them, and any other method is a single point on those. This sort of step missed our check against measurements. Against 4 measured apparent activation energies, of silanes with silica's OH and of water with Al–CH₃, with zero-point terms added, r²SCAN+rVV10 was off by 0.27 eV on average (31% of their mean size), and too low in 2. On the same structures the error was 0.26 eV (30%) in HSE06-D3(BJ), 0.28 eV (33%) in rev-vdW-DF2, 0.48 eV (56%) in RPBE. Of 5 differences over 0.3 eV between those cases, r²SCAN+rVV10 had the right sign in 3, and was off by 0.45 eV (55%) on average. One reference was measured in supercritical CO₂, and one is our slope through two measured rates. No barrier of a metal precursor, or on a nitride, was checked. As a rough test of energies, one molecule's ligand exchanges in r²SCAN+rVV10 released this share of a whole cycle's measured heat, which includes the film's condensation: 72% for Al₂O₃. These checks, and any counts of repeated searches, are from calculations in our DFT code, another code. On our DFT code's structures for 81 cases, VASP's barriers and energies differed from that code's by a mean 0.016 eV in r²SCAN+rVV10 (1.4% of their mean size), by 0.009 eV or less in HSE06-D3(BJ) and RPBE (under 1%), and by 0.031 eV in rev-vdW-DF2 (3%). In the 38 quickest of 64 cases that were repeated whole, r²SCAN+rVV10's values differed by a median 0.013 eV (1%). But three of those searches ended with another path or site, and had values up to fourfold, or 1.5 eV, apart. RPBE has no dispersion term, so can put a state that dispersion binds, as it does a large adsorbed molecule, far too high. The methods' agreement is therefore also counted without it."}, {"for": ["NH₃"], "about": "Plane-wave PAW DFT on slabs in VASP 6.6.1, with no zero-point terms. A learned potential proposed the structures, r²SCAN+rVV10 converged them, and any other method is a single point on those. This sort of step missed our check against measurements. Against 4 measured apparent activation energies, of silanes with silica's OH and of water with Al–CH₃, with zero-point terms added, r²SCAN+rVV10 was off by 0.27 eV on average (31% of their mean size), and too low in 2. On the same structures the error was 0.26 eV (30%) in HSE06-D3(BJ), 0.28 eV (33%) in rev-vdW-DF2, 0.48 eV (56%) in RPBE. Of 5 differences over 0.3 eV between those cases, r²SCAN+rVV10 had the right sign in 3, and was off by 0.45 eV (55%) on average. One reference was measured in supercritical CO₂, and one is our slope through two measured rates. No barrier of a metal precursor, or on a nitride, was checked. As a rough test of energies, one molecule's ligand exchanges in r²SCAN+rVV10 released this share of a whole cycle's measured heat, which includes the film's condensation: 72% for Al₂O₃. These checks, and any counts of repeated searches, are from calculations in our DFT code, another code. On our DFT code's structures for 81 cases, VASP's barriers and energies differed from that code's by a mean 0.016 eV in r²SCAN+rVV10 (1.4% of their mean size), by 0.009 eV or less in HSE06-D3(BJ) and RPBE (under 1%), and by 0.031 eV in rev-vdW-DF2 (3%). In the 38 quickest of 64 cases that were repeated whole, r²SCAN+rVV10's values differed by a median 0.013 eV (1%). But three of those searches ended with another path or site, and had values up to fourfold, or 1.5 eV, apart. RPBE has no dispersion term, so can put a state that dispersion binds, as it does a large adsorbed molecule, far too high. The methods' agreement is therefore also counted without it. A value “on a cluster” is a hybrid's on the slab, corrected to the named method on a cluster that is cut from it, and so isn't independent of that hybrid's."}], "members": [{"member": "H₂O", "r²SCAN+rVV10": -0.99, "HSE06-D3(BJ)": -0.87, "rev-vdW-DF2": -0.89, "RPBE": -1.14}, {"member": "NH₃", "note": "Its own record lists a doubt.", "r²SCAN+rVV10": -0.66, "HSE06-D3(BJ)": -0.58, "rev-vdW-DF2": -0.6, "RPBE": -0.71}], "agreement": {"margin": 0.03, "all methods but RPBE": {"on_each_member's_sign": {"agree": 2, "disagree": 0}, "on_each_pair's_order": {"agree": 1, "disagree": 0}}, "all methods": {"on_each_member's_sign": {"agree": 2, "disagree": 0}, "on_each_pair's_order": {"agree": 1, "disagree": 0}}, "HSE06-D3(BJ) against r²SCAN+rVV10": {"on_each_member's_sign": {"agree": 2, "disagree": 0}, "on_each_pair's_order": {"agree": 1, "disagree": 0}, "mean_difference": 0.1, "mean_absolute_difference_as_percent_of_the_mean_size": 12.1, "mean_absolute_difference_in_changes_between_members_as_percent_of_their_mean_size": 12.1}, "rev-vdW-DF2 against r²SCAN+rVV10": {"on_each_member's_sign": {"agree": 2, "disagree": 0}, "on_each_pair's_order": {"agree": 1, "disagree": 0}, "mean_difference": 0.08, "mean_absolute_difference_as_percent_of_the_mean_size": 9.7, "mean_absolute_difference_in_changes_between_members_as_percent_of_their_mean_size": 12.1}, "RPBE against r²SCAN+rVV10": {"on_each_member's_sign": {"agree": 2, "disagree": 0}, "on_each_pair's_order": {"agree": 1, "disagree": 0}, "mean_difference": -0.1, "mean_absolute_difference_as_percent_of_the_mean_size": 12.1, "mean_absolute_difference_in_changes_between_members_as_percent_of_their_mean_size": 30.3}}}]}